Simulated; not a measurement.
{"formula": "HfPdAgZn", "space_group": "F-43m", "property": "Bader charges", "method": {"name": "r²SCAN, with Bader's analysis of the density", "program": "our DFT code", "known_error": "In our tests on over 100 crystals, our DFT code's and VASP's mean charges of an element differed by 0.01 e in the median, and by about 0.3 e at most, in perchlorates, where our DFT code's match a calculation with all the electrons."}, "notes": ["A Bader charge is not an oxidation state: in a salt it's usually smaller, and in an alloy it also counts how the atoms share the space.", "Our own script averages the atoms' charges, and gives any maximum of the density on a bond between two like atoms of a non-metal or metalloid to those atoms.", "Electrons between the atoms, as in an electride, count as an atom's unless the density has a maximum there.", "The values leave out spin–orbit coupling."], "values": {"mean_charges_e": {"Hf": 1.73, "Pd": -1.13, "Ag": -0.72, "Zn": 0.13}, "mean_basin_volumes_Å3": {"Hf": 13.5, "Pd": 20.3, "Ag": 18.9, "Zn": 13.8}}, "structure": {"cell": {"a": 6.435}, "sites": [["Hf", "4a", 0, 0, 0], ["Pd", "4c", 0.25, 0.25, 0.25], ["Ag", "4d", 0.75, 0.75, 0.75], ["Zn", "4b", 0.5, 0.5, 0.5]], "relaxed_in": "r²SCAN", "starting_structure": "a calculated one from the Open Quantum Materials Database"}, "ground_state": {"method": "r²SCAN", "program": "our DFT code", "energy_above_hull_meV_per_atom": 113, "magnetic_order": "none"}, "run_times": {"this_property": ["Our DFT code, r²SCAN single point with Bader charges (4 atoms, 15×15×15 k-mesh): 25 s on 4 vCPUs (Intel Xeon)."]}}